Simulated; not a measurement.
{"formula": "BaGdAuTe3", "space_group": "Cmcm", "property": "Mössbauer parameters", "of": {"nucleus": "155Gd"}, "method": {"name": "r²SCAN+rVV10", "program": "dft", "known_error": "In our tests its isomer shifts missed 17 measured ones by 0.02 mm/s on average, of a range of 0.7."}, "notes": ["The parameters are for atoms at rest. Velocities are for the γ ray of 86.5 keV. The coupling is eQVzz, for the ground level's tabulated quadrupole moment Q of +1270 mb (Stone, IAEA, INDC(NDS)-0833, 2021).", "The isomer shift is against a source in SmPd₃, from the density at the nucleus by a straight line that is fitted to the measured shifts of 17 sites. Thirteen of those sites are in closely related silicides, and none is in an oxide. In our tests on three metals, Vzz was 0.4 to 1.6 times the measured one.", "Spin–orbit coupling is left out, which can move the gradients at and beside Gd, Au and Te. In our tests it moved some heavy elements' by next to nothing, and Bi's in Bi₂Se₃ by over half.", "The gradients are those of the magnetic state, whose order, uneven filling of the orbitals or slight distortion can give a site a gradient or an asymmetry that the structure's symmetry forbids.", "Where the asymmetry is near 1, the signs and Vzz's axis say little.", "The remaining notes are on the crystal's structure and ground state.", "Without spin–orbit coupling, a narrow gap in r²SCAN+rVV10 of a compound of Sb, Te, Hg or Tl can be too wide as well as too narrow.", "With spin–orbit coupling a gap in r²SCAN+rVV10 is usually too narrow, so it needn't be nearer the real one than the gap without.", "r²SCAN+rVV10 can choose the wrong magnetic order, or give one to a crystal that really has none."], "caution": "The crystal's structure or ground state is in some doubt; see the notes after the results.", "structure": {"cell": {"a": 4.47, "b": 14.958, "c": 11.448}, "sites": [["Ba", "4c", 0, 0.2431, 0.25], ["Gd", "4a", 0, 0, 0], ["Au", "4c", 0, 0.5352, 0.25], ["Te", "4c", 0, 0.9209, 0.25], ["Te", "8f", 0, 0.359, 0.5527]], "relaxed_in": "r²SCAN+rVV10", "starting_structure": "a calculated one from the Open Quantum Materials Database"}, "values": {"sites": {"Gd": {"isomer_shift_mm_per_s": 0.6, "quadrupole_coupling_mm_per_s": -1.89, "Vzz_1e21_V_per_m2": -4.29, "asymmetry": 0.92, "Vzz_axis": "at 37° to its shortest bond (to Te)"}}}, "ground_state": {"method": "r²SCAN+rVV10", "program": "dft", "energy_above_hull_meV_per_atom": 0, "magnetic_order": "antiferromagnetic", "kind_of_order_is_decided_in_this_method": false}, "notes_on_the_results": {"notes": ["No hyperfine field is given, since in our tests at Eu and Gd its contact part was 3 to 8 times the whole measured field.", "The remaining notes are on the crystal's structure and ground state.", "The magnetic order is undecided, since the lowest states are too close to rank with confidence.", "The gap depends on the order: in r²SCAN+rVV10 and on the same k-points, another state, with a net moment of 7.0 μB per formula unit, has a gap that is 0.20 eV narrower."]}, "run_times": {"this_property": ["r²SCAN+rVV10 single point with electric field gradients (12 atoms, 120 k-points, spin-polarised): 2.4 min on 16 vCPUs (Intel Xeon)."]}}